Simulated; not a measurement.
{"series": "Loss of Et from MMe2Et as a radical, in the gas", "what_changes": "the central atom, M", "about": "These values are gathered from the members' own records, and the series may have further members that aren't given here. A pair of members is compared in the methods that have both. The methods disagree on it if two put it in opposite orders, each by more than any stated margin, and it's otherwise too close to tell if one is within that margin. Signs are counted likewise. A percentage is null where the mean size is within the margin. Agreement between methods doesn't show that they're right.", "quantities": [{"quantity": "the reaction's enthalpy at 298 K, in kJ/mol", "methods_and_checks": ["Single points, in Gaussian bases, on PBE0-D3(BJ) structures, with shared vibrational and spin–orbit terms. CCSD(T) is in a triple-zeta basis, with MP2's correction to quadruple zeta. A member may never have been made. The check that follows covers only the members that are marked as within it. On 36 measured main-group bond enthalpies (nearly all to H, halogens or alkyls, and none of them to Ga or In), ωB97M-V is off by a mean of 10 kJ/mol (3.1%), and passes the marks that were set beforehand."], "members": [{"member": "BMe2Et", "ωB97M-V": 423.4, "PBE0-D3(BJ)": 402.3, "r²SCAN-D4": 381.4, "ωB97M(2)": 423.2, "CCSD(T)": 416.3}, {"member": "AlMe2Et", "ωB97M-V": 330.5, "PBE0-D3(BJ)": 304.3, "r²SCAN-D4": 291.5, "ωB97M(2)": 327.4, "CCSD(T)": 321.8}, {"member": "GaMe2Et", "ωB97M-V": 294.9, "PBE0-D3(BJ)": 283.2, "r²SCAN-D4": 268.6, "ωB97M(2)": 301.0, "CCSD(T)": 300.9}, {"member": "InMe2Et", "ωB97M-V": 245.4, "PBE0-D3(BJ)": 231.0, "r²SCAN-D4": 213.4, "ωB97M(2)": 248.1, "CCSD(T)": 245.8}, {"member": "PMe2Et", "note": "It's within the check.", "ωB97M-V": 301.1, "PBE0-D3(BJ)": 286.1, "r²SCAN-D4": 267.0, "ωB97M(2)": 305.0, "CCSD(T)": 297.1}, {"member": "AsMe2Et", "note": "It's within the check.", "ωB97M-V": 258.2, "PBE0-D3(BJ)": 251.9, "r²SCAN-D4": 235.4, "ωB97M(2)": 268.8, "CCSD(T)": 263.0}, {"member": "SbMe2Et", "note": "It's within the check.", "ωB97M-V": 232.4, "PBE0-D3(BJ)": 226.3, "r²SCAN-D4": 209.9, "ωB97M(2)": 241.2, "CCSD(T)": 236.8}, {"member": "BiMe2Et", "ωB97M-V": 197.1, "PBE0-D3(BJ)": 193.6, "r²SCAN-D4": 178.0, "ωB97M(2)": 205.7, "CCSD(T)": 203.6}], "agreement": {"margin": 4.0, "all methods": {"on_each_member's_sign": {"agree": 8, "disagree": 0}, "on_each_pair's_order": {"agree": 26, "disagree": 0, "too_close_to_tell": 2}}, "PBE0-D3(BJ) against ωB97M-V": {"on_each_member's_sign": {"agree": 8, "disagree": 0}, "on_each_pair's_order": {"agree": 27, "disagree": 0, "too_close_to_tell": 1}, "mean_difference": -13.0, "mean_absolute_difference_as_percent_of_the_mean_size": 4.6, "mean_absolute_difference_in_changes_between_members_as_percent_of_their_mean_size": 11.5}, "r²SCAN-D4 against ωB97M-V": {"on_each_member's_sign": {"agree": 8, "disagree": 0}, "on_each_pair's_order": {"agree": 26, "disagree": 0, "too_close_to_tell": 2}, "mean_difference": -29.7, "mean_absolute_difference_as_percent_of_the_mean_size": 10.4, "mean_absolute_difference_in_changes_between_members_as_percent_of_their_mean_size": 12.4}, "ωB97M(2) against ωB97M-V": {"on_each_member's_sign": {"agree": 8, "disagree": 0}, "on_each_pair's_order": {"agree": 27, "disagree": 0, "too_close_to_tell": 1}, "mean_difference": 4.67, "mean_absolute_difference_as_percent_of_the_mean_size": 1.9, "mean_absolute_difference_in_changes_between_members_as_percent_of_their_mean_size": 7.1}, "CCSD(T) against ωB97M-V": {"on_each_member's_sign": {"agree": 8, "disagree": 0}, "on_each_pair's_order": {"agree": 27, "disagree": 0, "too_close_to_tell": 1}, "mean_difference": 0.288, "mean_absolute_difference_as_percent_of_the_mean_size": 1.8, "mean_absolute_difference_in_changes_between_members_as_percent_of_their_mean_size": 8.9}}}, {"quantity": "the length of the bond that breaks, in Å", "methods_and_checks": ["Relaxed in PBE0-D3(BJ), in the DFT code. On 33 measured gas-phase bond lengths, PBE0-D3(BJ) is off by a mean of 0.009 Å (0.5%), and passes the marks that were set beforehand."], "members": [{"member": "BMe2Et", "PBE0-D3(BJ)": 1.571}, {"member": "AlMe2Et", "PBE0-D3(BJ)": 1.965}, {"member": "GaMe2Et", "PBE0-D3(BJ)": 1.971}, {"member": "InMe2Et", "PBE0-D3(BJ)": 2.176}, {"member": "PMe2Et", "PBE0-D3(BJ)": 1.847}, {"member": "AsMe2Et", "PBE0-D3(BJ)": 1.972}, {"member": "SbMe2Et", "PBE0-D3(BJ)": 2.167}, {"member": "BiMe2Et", "PBE0-D3(BJ)": 2.262}]}]}